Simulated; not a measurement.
{"formula": "Rb3LaCl6", "space_group": "R-3", "property": "relaxed structure and formation energy", "method": {"name": "r²SCAN+rVV10", "program": "dft"}, "notes": ["A learned potential took the relaxation's first steps, and DFT finished it. No distortion of lower symmetry was looked for, except any that an order of spins or orbitals brings, so the crystal may be unstable against one.", "The hull is built from a list of measured and predicted phases of these elements, in the same method. Most of those were relaxed by a learned potential and then loosely by DFT, which in a few left the potential's cell as it was.", "A label such as Rb1 counts that element's sites, in the structure's order.", "The formation energy is relative to bcc Rb, double hcp La and Cl₂ molecules.", "The gap of a halide in r²SCAN+rVV10 is typically 25 to 35% too narrow, by our tests."], "values": {"formation_energy_eV_per_atom": -2.491, "energy_above_hull_meV_per_atom": 68, "cohesive_energy_eV_per_atom": 3.95, "band_gap_eV": 5.49, "gap_is_direct": true, "least_direct_gap_eV": 5.49, "density_g_per_cm3": 2.74, "volume_Å3_per_atom": 36.85, "magnetic_order": "none", "dimensions_of_bonding": 3, "is_polar": false, "nearest_neighbours_Å": {"La–Cl": 2.78, "Rb–Cl": 3.2}, "neighbours": {"Rb1": "6 Cl at 3.20 Å [RbCl₆ octahedron, angles 81 to 99°]", "Rb2": "6 Cl (3 at 3.25 and 3 at 3.46 Å)", "La": "6 Cl at 2.78 Å [LaCl₆ octahedron]", "Cl": "1 La at 2.78 Å and 3 Rb (1 at 3.20, 1 at 3.25 and 1 at 3.46 Å)"}, "lowest_mixture_of_other_formulas": [{"formula": "Rb2LaCl5", "space_group": "Pnma", "share_of_atoms": 0.8, "formation_energy_eV_per_atom": -2.628, "structure_is_from": "the Materials Project"}, {"formula": "RbCl", "space_group": "Pm-3m", "share_of_atoms": 0.2, "formation_energy_eV_per_atom": -2.282, "structure_is_from": "the Materials Project"}], "energy_above_that_mixture_meV_per_atom": 68}, "structure": {"cell": {"a": 8.196, "c": 19}, "sites": [["Rb", "3a", 0, 0, 0], ["Rb", "6c", 0, 0, 0.2746], ["La", "3b", 0, 0, 0.5], ["Cl", "18f", 0.0362, 0.2896, 0.587]], "relaxed_in": "r²SCAN+rVV10", "before_relaxation": {"source": "a calculated one from the Open Quantum Materials Database", "space_group": "R-3", "cell": {"a": 8.207, "c": 19.782}, "sites": [["Rb", "3a", 0, 0, 0], ["Rb", "6c", 0, 0, 0.2809], ["La", "3b", 0, 0, 0.5], ["Cl", "18f", 0.0348, 0.2882, 0.5844]]}}, "notes_on_the_results": {"notes": ["Another structure of this formula, one built by analogy with a form of Rb₃SmCl₆, in space group C2/c, lies 33 meV per atom below the crystal. That structure has a formation energy of −2.523 eV per atom and 32.8 Å³ per atom, and is listed with 40 atoms in its primitive cell. On its own mesh of k-points, that structure's gap is 5.2 eV in r²SCAN+rVV10.", "The RbCl in the mixture lies 5 meV per atom below its usual form, which is in space group Fm-3m (COD 9009736).", "No moments survive from a start with parallel spins.", "The band gap is direct, at the zone-boundary point k = (0.5, 0, 0.5). Here k is in the reciprocal axes of the conventional cell."], "on_the_method": {"known_error": "On compounds with a large volume per atom in our tests, it missed measured formation enthalpies by 0.06 eV per atom and volumes by 1.7% on average. Its competing phases and elements may have used any of our builds. Put on one zero, their energies agreed within 0.13 meV per atom in nine of ten, but about one magnetic run in fifty ended in another state."}}, "run_times": {"relaxation_and_ground_state": ["The learned potential PET-MAD, first guess at the structure, which DFT may not use (10 atoms): 15 s on 4 vCPUs (AMD EPYC).", "r²SCAN+rVV10 single point (10 atoms, 3×3×3 k-mesh, spin-polarised): 14 s on 4 vCPUs (Intel Xeon).", "r²SCAN+rVV10 relaxation (10 atoms, 3×3×3 k-mesh, 6 steps): 21 s on 4 vCPUs (Intel Xeon).", "r²SCAN+rVV10 relaxation (10 atoms, 5×5×5 k-mesh, 2 steps): 4 s on 16 vCPUs (AMD EPYC).", "r²SCAN+rVV10 single point with band energies (10 atoms, 3×3×3 k-mesh, bands at 47 k-points): 8 s on 16 vCPUs (Intel Xeon).", "r²SCAN+rVV10 single point with band energies (10 atoms, 3×3×3 k-mesh, bands at 24 k-points): 7 s on 4 vCPUs (AMD EPYC).", "Together these used 7.0 vCPU-minutes."]}}